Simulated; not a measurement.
{"film": "amorphous La₂Si₂O₇", "guest": "Ru", "charge": "+2", "method": "Plane-wave PAW DFT in our DFT code, at Γ, in fixed periodic cells with one added atom of the guest. Many starts were proposed by a learned potential, and r²SCAN found every structure here, with a cutoff of 330 eV, coarse grids and a held total spin. Energies are single points at those structures, with a free spin and the program's search for lower electronic states, in r²SCAN, r²SCAN+rVV10 and PBEsol at 570 eV, and in HSE06 and DD-PBE0 at 510 eV. (The cutoffs are smooth, and the program's warnings quote their upper ends, 10% higher.) Another method may prefer another site, spin or path than r²SCAN's. DD-PBE0 is PBE0 with 1/ε∞ of exact exchange, here 0.31. A full shell with a wide gap was tested for a magnetic state only in r²SCAN. There is no spin–orbit coupling, and no thermal or zero-point term. A cell's highest filled and lowest empty Kohn–Sham levels are given where they lie at the guest, shifted for its images, which can put them outside the gap.", "cells": "The film is modelled by 6 periodic cells, with no surface, which were chosen from 8 for a low energy, a wide gap and few dangling bonds. First the learned potential PET-MAD-S 1.6 quenched them from the melt at a median rate of about 70 K/ps, with springs to keep hot anions from pairing. r²SCAN, in an earlier build of our DFT code, then aged each by keeping whichever of over 100 local disturbances lowered it, and r²SCAN+rVV10 relaxed it to zero stress. This record uses 2 of them.", "check_against_measurements": "This film and charge haven't been checked. In the method's main check, which it missed, singly charged ions' barriers in SiO₂ and As₂Se₃ were about a quarter too low. Six looser comparisons were from 56% too low to 31% too high, and four disputed or doubtful measurements were missed by factors of 2 to 9.", "known_errors": "Cells' barriers scatter by a median 21% of their mean. A missed chain leaves a barrier too high, and a missed site too low. Searched twice as hard from another seed, 11 barriers under 2.8 eV moved by a mean of 7% (37% at worst). Higher ones are usually too high: 11 moved by a mean of 12% (39% at worst), mostly downwards. The RPA, at r²SCAN's structures, differed from 113 full shells' barriers by a mean of 4%, and VASP's r²SCAN from 14 barriers by 1%. In cells four times as large, 9 barriers at charge +1 moved by a mean of 1.4%, and 3 other saddles weren't found again. Real films have rarer and deeper traps, and other defects, than a few small cells do.", "film_alone": {"atoms_in_a_cell": {"La": 20, "O": 70, "Si": 20}, "density_g_per_cm3": 4.71, "r²SCAN_permittivity_at_Γ_as_a_median_of_three_cells": {"static": 13.55, "optical": 3.24}, "gap_at_Γ_eV": {"r²SCAN": 4.78, "r²SCAN+rVV10": 4.72, "PBEsol": 4.19, "HSE06": 6.01, "DD-PBE0": 7.32}}, "definitions": "A cell's barrier is the highest top on the lowest chain of hops found that takes the guest from its lowest site to a site at least 10 Å away, and counts from the lowest site. The search, in r²SCAN, pulled the guest from the low sites in many directions, ran elastic bands between some of them, converged the saddles that mattered, and relaxed to both sides of each. The other methods were run only at the first site and r²SCAN's one or two highest tops, so they can miss their own highest. It's that atom's own barrier, with no field and no other defect. The charge is the whole cell's, and the barrier has no correction for its images. The film's strain energy is that of its atoms as they stand, with the guest taken away, over the untouched film. Its lasting change compares the last site with the first, each emptied and relaxed. Two of the film's atoms count as bonded up to 0.33 Å over their covalent radii's sum, unless both are Si, Ge, B or P and they share two or more N, O or C neighbours. A bond is listed as broken or made only if their distance also changes by over 0.5 Å, and a metal's contacts with metals, Si or Ge aren't listed.", "this_charge's_mean_energy_over_the_stablest_at_mid-gap_eV": {"r²SCAN": 0.0, "HSE06": 0.0}, "mean_barrier_eV": {"r²SCAN": 3.09, "r²SCAN+rVV10": 3.11, "PBEsol": 2.86, "HSE06": 3.0, "DD-PBE0": 3.07}, "methods_spread_percent_of_r²SCAN's": 8, "methods_agree_on_the_cells'_order": true, "rates": {"about": "log₁₀ of the rate a second of such a move, from each method's mean barrier, with an assumed prefactor of 10¹³ a second, no field, and the film and the charge unchanged. An error of 0.2 eV is 1.5 powers of ten at 400 °C.", "100 °C": {"r²SCAN": -28.7, "r²SCAN+rVV10": -29.0, "PBEsol": -25.6, "HSE06": -27.5, "DD-PBE0": -28.5, "r²SCAN's_slowest_and_fastest_cells": [-34.8, -22.7]}, "400 °C": {"r²SCAN": -10.1, "r²SCAN+rVV10": -10.3, "PBEsol": -8.4, "HSE06": -9.5, "DD-PBE0": -10.0, "r²SCAN's_slowest_and_fastest_cells": [-13.5, -6.8]}}, "by_cell": {"cell 1": {"search": "18 paths that a learned potential proposed, 685 pulls (30 of them drawing together atoms of the film that had lost a bond) and 21 bands met 423 sites and 81 converged saddles, in 34,903 force calls, of which the last 7,578 gained little or nothing. It had gone on from a lower site that was found after it first ended.", "barrier_eV": {"r²SCAN": 3.54, "r²SCAN+rVV10": 3.55, "PBEsol": 2.99, "HSE06": 3.47, "DD-PBE0": 3.53}, "r²SCAN": {"lowest_site": {"film's_bonds_changed": {"broken": {"La–O": 43, "Si–O": 2}, "made": {"La–O": 42, "Si–O": 2}}, "neighbours_Å": "O 1.87, O 2.09, O 2.09, O 2.10", "guest's_Bader_charge_e": 1.07, "cell's_moment_μB": 2.0, "guest's_Hirshfeld_moment_μB": 1.62, "highest_filled_level": {"over_the_film's_valence_edge_eV": 2.15, "share_on_the_guest": 0.81}, "lowest_empty_level": {"over_the_film's_valence_edge_eV": 3.7, "share_on_the_guest": 0.69}, "film's_strain_energy_eV": 3.64, "atoms_within_3.6_Å_of_the_guest_xyz": "O 0.11 0.75 -1.71; O 0.00 -1.15 1.74; O 1.89 -0.85 -0.25; O -1.84 0.70 0.75; O -0.92 -2.63 -1.40; Si 3.18 0.12 0.08; Si -3.26 -0.02 0.45; Si 0.02 -0.48 3.27; O 2.87 1.74 -0.03; O 0.23 1.11 3.18; La -1.11 2.64 2.00; La -0.63 -1.02 -3.34"}, "highest_top": {"distance_from_the_lowest_site_Å": 5.6, "film's_bonds_changed_since_then": {"broken": {"La–O": 11}, "made": {"La–O": 7}}, "neighbours_Å": "O 1.82, O 2.02, O 2.10, O 2.28", "guest's_Bader_charge_e": 1.02, "cell's_moment_μB": 2.0, "guest's_Hirshfeld_moment_μB": 1.45, "highest_filled_level": {"over_the_film's_valence_edge_eV": 1.91, "share_on_the_guest": 0.67}, "lowest_empty_level": {"over_the_film's_valence_edge_eV": 3.22, "share_on_the_guest": 0.57}, "film's_strain_energy_eV": 5.46, "atoms_within_3.6_Å_of_the_guest_xyz": "O 1.08 1.21 0.84; O 1.20 -1.47 0.70; O -2.01 0.11 -0.60; O 0.62 -0.37 -2.17; La -0.45 -1.80 2.40; Si 2.26 -0.28 -2.03; Si 2.78 -0.95 0.86; O 3.00 -0.19 -0.57; O 0.10 2.54 -1.71; Si -3.04 0.12 0.69; La -1.42 0.95 -2.88; O -2.56 -0.23 2.21; La 0.30 2.21 2.59; O -1.28 3.33 0.46"}, "hops": [{"top_eV": 3.36, "top_is": "the highest point of a pull or a band, as no saddle converged", "neighbours_at_the_top_Å": "O 1.81, O 2.17, O 2.30, O 2.35, O 2.38, La 3.47", "next_site_eV": 1.89, "neighbours_there_Å": "O 1.83, O 2.07, O 2.13, O 2.14, La 3.47", "guest_moves_Å": 4.2, "film's_largest_move_Å": 2.6, "lesser_sites_passed": 3}, {"top_eV": 3.54, "neighbours_at_the_top_Å": "O 1.82, O 2.02, O 2.10, O 2.28", "next_site_eV": 1.69, "neighbours_there_Å": "O 1.95, O 1.96, O 2.09, O 2.10", "guest_moves_Å": 3.6, "film's_largest_move_Å": 5.7, "lesser_sites_passed": 7}, {"top_eV": 3.39, "neighbours_at_the_top_Å": "O 1.79, O 1.98, O 2.12, La 2.92", "next_site_eV": 2.26, "neighbours_there_Å": "O 1.85, O 2.05, O 2.08, O 2.10", "guest_moves_Å": 2.1, "film's_largest_move_Å": 3.2, "lesser_sites_passed": 3}, {"top_eV": 3.34, "neighbours_at_the_top_Å": "O 1.93, O 2.01, O 2.04, O 2.06, La 3.04", "next_site_eV": 1.75, "neighbours_there_Å": "O 1.97, O 2.03, O 2.07, O 2.16, O 2.67", "guest_moves_Å": 0.9, "film's_largest_move_Å": 2.2, "lesser_sites_passed": 2}, {"top_eV": 2.88, "neighbours_at_the_top_Å": "O 2.07, O 2.07, O 2.09, O 2.33", "next_site_eV": 2.18, "neighbours_there_Å": "O 2.04, O 2.06, O 2.11, O 2.12, O 2.47", "guest_moves_Å": 2.1, "film's_largest_move_Å": 2.0, "lesser_sites_passed": 5}, {"top_eV": 3.48, "neighbours_at_the_top_Å": "O 2.00, O 2.03, O 2.05, O 2.15, O 2.45, La 3.05", "next_site_eV": 2.5, "neighbours_there_Å": "O 1.98, O 2.05, O 2.08, O 2.09, O 2.33, La 2.77, La 2.97", "guest_moves_Å": 3.2, "film's_largest_move_Å": 1.2, "lesser_sites_passed": 5}], "film's_bonds_changed_at_the_end": {"broken": {"La–O": 20, "Si–O": 1}, "made": {"La–O": 22, "Si–O": 1}}, "lasting_change_in_the_film_eV": -1.47}}, "cell 2": {"search": "20 paths that a learned potential proposed, 818 pulls (6 of them drawing together atoms of the film that had lost a bond) and 28 bands met 388 sites and 97 converged saddles, in 32,833 force calls, of which the last 3,865 gained little or nothing. It had gone on from a lower site that was found after it first ended.", "barrier_eV": {"r²SCAN": 2.64, "r²SCAN+rVV10": 2.66, "PBEsol": 2.72, "HSE06": 2.53, "DD-PBE0": 2.61}, "r²SCAN": {"lowest_site": {"film's_bonds_changed": {"broken": {"La–O": 7, "Si–O": 1}, "made": {"La–O": 5, "Si–O": 1}}, "neighbours_Å": "O 1.98, O 2.00, O 2.03, O 2.21, O 2.38, La 2.97", "guest's_Bader_charge_e": 1.17, "cell's_moment_μB": 2.0, "guest's_Hirshfeld_moment_μB": 1.58, "highest_filled_level": {"over_the_film's_valence_edge_eV": 1.52, "share_on_the_guest": 0.65}, "lowest_empty_level": {"over_the_film's_valence_edge_eV": 3.08, "share_on_the_guest": 0.67}, "film's_strain_energy_eV": 3.37, "atoms_within_3.6_Å_of_the_guest_xyz": "O -0.15 -0.11 -1.97; O 0.17 -1.93 0.51; O 0.71 0.54 1.83; O -0.40 2.12 -0.46; O -2.18 0.28 0.91; La -2.35 0.88 -1.47; La 1.94 1.71 -1.46; Si 2.22 1.09 2.03; O 2.98 1.02 0.62; Si 0.96 -2.66 1.75; La -1.29 0.93 3.01; Si -3.00 -1.09 1.35; O -2.72 -2.29 0.26; Si -1.33 3.31 0.25"}, "highest_top": {"distance_from_the_lowest_site_Å": 4.4, "film's_bonds_changed_since_then": {"broken": {"La–O": 5, "Si–O": 1}, "made": {"La–O": 8, "Si–O": 1}}, "neighbours_Å": "O 1.97, O 2.02, O 2.36, O 2.39, O 2.44, Si 2.55", "guest's_Bader_charge_e": 1.1, "cell's_moment_μB": 2.0, "guest's_Hirshfeld_moment_μB": 1.66, "highest_filled_level": {"over_the_film's_valence_edge_eV": 0.58, "share_on_the_guest": 0.76}, "lowest_empty_level": {"over_the_film's_valence_edge_eV": 1.97, "share_on_the_guest": 0.74}, "film's_strain_energy_eV": 2.37, "atoms_within_3.6_Å_of_the_guest_xyz": "O -1.75 -0.69 -0.60; O -0.29 -0.88 1.79; O 1.19 2.03 0.18; O 2.31 -0.29 -0.54; O 0.79 0.93 -2.12; Si 2.00 1.23 -1.00; O -1.34 1.44 2.32; Si -1.75 -1.87 -1.77; Si -1.33 -0.08 2.84; La 2.05 -2.04 1.36; O -0.38 -2.02 -2.58; La -3.10 1.24 0.55; O 2.15 0.23 2.68; O 0.27 -3.40 0.68"}, "hops": [{"top_eV": 1.73, "neighbours_at_the_top_Å": "O 1.86, O 2.01, O 2.07, O 2.12, O 2.62, La 2.89", "next_site_eV": 0.64, "neighbours_there_Å": "O 1.85, O 2.04, O 2.07, O 2.12, O 2.71, La 2.91", "guest_moves_Å": 0.5, "film's_largest_move_Å": 1.3}, {"top_eV": 2.58, "neighbours_at_the_top_Å": "O 1.79, O 1.97, O 2.07, La 2.81", "next_site_eV": 1.49, "neighbours_there_Å": "O 1.87, O 2.04, O 2.06, O 2.06, La 2.94", "guest_moves_Å": 2.9, "film's_largest_move_Å": 1.9, "lesser_sites_passed": 2}, {"top_eV": 2.64, "neighbours_at_the_top_Å": "O 1.97, O 2.02, O 2.36, O 2.39, O 2.44, Si 2.55", "next_site_eV": 0.78, "neighbours_there_Å": "O 2.00, O 2.01, O 2.04, O 2.09, O 2.64, La 2.93", "guest_moves_Å": 5.1, "film's_largest_move_Å": 1.9, "lesser_sites_passed": 7}, {"top_eV": 2.48, "neighbours_at_the_top_Å": "O 2.00, O 2.12, O 2.21, O 2.40, O 2.45", "next_site_eV": 0.73, "neighbours_there_Å": "O 1.95, O 2.00, O 2.09, O 2.35, La 2.98", "guest_moves_Å": 2.2, "film's_largest_move_Å": 1.7, "lesser_sites_passed": 5}, {"top_eV": 2.19, "top_is": "the highest point of a pull or a band, as no saddle converged", "neighbours_at_the_top_Å": "O 2.00, O 2.07, O 2.10, O 2.11, La 2.77", "next_site_eV": 1.21, "neighbours_there_Å": "O 1.97, O 2.07, O 2.15, O 2.16, O 2.22, La 2.74", "guest_moves_Å": 1.5, "film's_largest_move_Å": 1.3}, {"top_eV": 1.78, "neighbours_at_the_top_Å": "O 1.99, O 2.05, O 2.05, O 2.31, O 2.42", "next_site_eV": 1.68, "neighbours_there_Å": "O 1.93, O 2.01, O 2.06, O 2.12", "guest_moves_Å": 1.4, "film's_largest_move_Å": 0.8, "lesser_sites_passed": 1}], "film's_bonds_changed_at_the_end": {"broken": {"La–O": 18, "Si–O": 1}, "made": {"La–O": 23, "Si–O": 1}}, "lasting_change_in_the_film_eV": -0.7}}}, "run_times": ["further relaxations at one charge, in r²SCAN at the searches' cutoff, in our DFT code, 2 runs (111 atoms): 4,463 to 6,218 s each on 16 vCPUs (Intel Xeon).", "a stretch of the search for hops, in r²SCAN at the searches' cutoff, in our DFT code, 5 runs (111 atoms): 5 to 15,004 s each on 16 vCPUs (AMD EPYC, Intel Xeon).", "a stretch of the search for hops, in r²SCAN at the searches' cutoff, in our DFT code, 9 runs (111 atoms): 329 to 4,219 s each on one H100.", "searches for saddles and their ends with a learned potential, and not DFT, 8 runs (111 atoms): 635 to 977 s each on one shared H100.", "saddles from proposed paths, in r²SCAN at the searches' cutoff, in our DFT code, 4 runs (111 atoms): 247 to 913 s each on one H100.", "bands that could complete a lower chain, in r²SCAN at the searches' cutoff, in our DFT code, 4 runs (111 atoms): 87 to 171 s each on one H100.", "relaxations of the film with the guest taken out, in r²SCAN at the searches' cutoff, in our DFT code, 4 runs (110 atoms): 283 to 1,072 s each on 4 vCPUs (AMD EPYC 9755).", "single points in r²SCAN, with the search for lower states, in our DFT code, 10 runs (110 to 111 atoms): 86 to 1,738 s each on 8 vCPUs (AMD EPYC 9755).", "single points in r²SCAN, then r²SCAN+rVV10, then PBEsol, with the search for lower states, in our DFT code, 6 runs (111 atoms): 362 to 689 s each on 8 vCPUs (AMD EPYC 9755).", "single points in HSE06, then DD-PBE0, with the search for lower states, in our DFT code, 6 runs (111 atoms): 45 to 63 s each on one H100."]}